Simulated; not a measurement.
{"formula": "VAlB4", "space_group": "P6/mmm", "property": "magnetic ground state among collinear orders", "method": {"name": "r²SCAN", "program": "dft", "known_error": "On metals of V to Ni other than oxides and halides in our tests, it told rightly whether a magnet has a net moment or is an antiferromagnet in 82 of 96, made strong magnets' net moments 14% too large on average, and gave moments to 13 of 22 that have no magnetic order. Its competing phases and elements may have used any of our builds. Put on one zero, their energies agreed within 0.13 meV per atom in nine of ten, but about one magnetic run in fifty ended in another state."}, "notes": ["The moments are spins alone, and a site's is that within a sphere whose radius is about 0.4 of its atom's shortest bond.", "Plain r²SCAN's moments in the antiferromagnetic metals that we tested were about right where the measured ones are large, but 1 to 2 μB too high where those are about 2 μB or less. Plain r²SCAN also gives moments, small or large, to many metals that have no magnetic order."], "caution": "Some of these results are doubtful; see the notes after them.", "structure": {"cell": {"a": 2.951, "c": 6.489}, "sites": [["V", "1a", 0, 0, 0], ["Al", "1b", 0, 0, 0.5], ["B", "4h", "1/3", "2/3", 0.2484]], "relaxed_in": "r²SCAN", "starting_structure": "a calculated one from the Open Quantum Materials Database"}, "values": {"magnetic_order": "antiferromagnetic", "kind_of_order_is_decided_in_this_method": true, "net_moment_μB_per_formula_unit": 0.0, "site_moments_μB": {"V": [0.66, -0.66]}, "list_of_orders": [{"order": "the ground state's order (spins opposed in 2/3 of the V–V pairs at 2.95 Å and all at 6.49 Å)", "energy_meV_per_magnetic_atom": -18.0}, {"order": "spins opposed in 2/3 of the V–V pairs at 2.95 Å and none at 6.49 Å (0.3 μB on V)", "energy_meV_per_magnetic_atom": -1.0}, {"order": "no moments", "energy_meV_per_magnetic_atom": 0}]}, "ground_state": {"method": "r²SCAN", "program": "dft", "energy_above_hull_meV_per_atom": 39}, "notes_on_the_results": {"notes": ["By their coarse meshes of k-points, the list's energies can be several meV off.", "Another structure of this formula, one from Alexandria in space group Immm, lies 17 meV per atom below the crystal.", "Spins are opposed in 2/3 of the V–V pairs at 2.95 Å. The spins form alternating (101) layers, 2.4 Å apart. Only some starts reach its moments, and DFT often gives such a metal moments that the real one lacks, so this one's may not be real.", "This is the lowest state found from seven collinear starts. The list's distances and energies, per V, are from rougher runs with fewer k-points, on the structure relaxed from parallel spins. With the two compared states relaxed and with the full k-points, this state lies 19.8 meV per V below the state without moments."]}}